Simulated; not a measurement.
{"formula": "Sr3Ir4Zn2", "space_group": "C2/m", "property": "Bader charges", "method": {"name": "r²SCAN, with Bader's analysis of the density", "program": "our DFT code", "known_error": "In our tests on over 100 crystals, our DFT code's and VASP's mean charges of an element differed by 0.01 e in the median, and by about 0.3 e at most, in perchlorates, where our DFT code's match a calculation with all the electrons."}, "notes": ["Sites are numbered by element in the order of the structure's list, and are given only where an element's atoms differ by 0.05 e or more.", "A Bader charge is not an oxidation state: in a salt it's usually smaller, and in an alloy it also counts how the atoms share the space.", "Our own script averages the atoms' charges, and gives any maximum of the density on a bond between two like atoms of a non-metal or metalloid to those atoms.", "Electrons between the atoms, as in an electride, count as an atom's unless the density has a maximum there.", "The values leave out spin–orbit coupling."], "caution": "The crystal's structure or ground state is in some doubt; see the notes after the results.", "values": {"mean_charges_e": {"Sr": 1.33, "Ir": -1.03, "Zn": 0.07}, "charges_of_unlike_sites_e": {"Ir1": -0.86, "Ir2": -1.2}, "mean_basin_volumes_Å3": {"Sr": 20.0, "Ir": 26.7, "Zn": 18.9}}, "structure": {"cell": {"a": 11.182, "b": 4.287, "c": 9.972, "beta": 121.2}, "sites": [["Sr", "2a", 0, 0, 0], ["Sr", "4i", 0.1008, 0, 0.3899], ["Ir", "4i", 0.2985, 0, 0.079], ["Ir", "4i", 0.3909, 0, 0.3724], ["Zn", "4i", 0.2284, 0, 0.7808]], "relaxed_in": "r²SCAN", "starting_structure": "a calculated one from the Alexandria database"}, "ground_state": {"method": "r²SCAN", "program": "our DFT code", "energy_above_hull_meV_per_atom": 58, "magnetic_order": "none"}, "notes_on_the_results": {"notes": ["The remaining notes are on the crystal's structure and ground state.", "Another structure of this formula, one from OQMD in space group C2/m too but with its atoms arranged differently, lies 58 meV per atom below the crystal."]}, "run_times": {"this_property": ["Our DFT code, r²SCAN single point with Bader charges (9 atoms, 480 k-points): 20 s on 16 vCPUs (Intel Xeon)."]}}